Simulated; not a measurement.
{"formula": "Ca6PdAg5", "space_group": "Cmmm", "property": "orbital make-up of the electronic states", "method": {"name": "r²SCAN, with Löwdin's projections of the states", "program": "our DFT code", "known_error": "In our tests on 61 crystals, our DFT code and VASP agreed within 0.05 eV on a centre and 1 point on a share nine times in ten, but another choice of orbitals often changes a share by 10 to 60% of itself, and typically moves a centre by 0.1 eV, or by 0.3 for an early metal's d and 0.7 for a metal's p."}, "notes": ["Our DFT code projects the states on free atoms' orbitals, made orthogonal by Löwdin's method, and our own script averages over energy, so counts and shares are approximate.", "A shell's centre is the mean energy of the middle 80% of its filled states, over all its element's atoms, and its marks are the means around their 10% and 90% points. Its count includes its share of the bonds, so a formally empty shell has one too.", "Energies are from the Fermi level, and states are counted down to −12 eV. A shell may have gaps between its marks, so its centre is a mean and needn't be a level. Weight in a distant band can pull a mark far out, and the centre too.", "Densities of states are of both spins, and are converged to about 5%, except beside narrow peaks and in dips. Those at the Fermi level are averaged over about 0.1 eV, so beside a steep edge they take in its tail.", "The empty d shell of Ca is projected on for the shares, and not for the counts.", "The d shell of Ca is wide enough to take in part of the neighbours' states, so its weight at the Fermi level can be too high."], "caution": "Some of these results are doubtful; see the notes after them.", "structure": {"cell": {"a": 5.174, "b": 15.496, "c": 7.306}, "sites": [["Ca", "4k", 0, 0, 0.2424], ["Ca", "8n", 0, 0.3373, 0.2465], ["Pd", "2b", 0.5, 0, 0], ["Ag", "2c", 0.5, 0, 0.5], ["Ag", "4i", 0, 0.1699, 0], ["Ag", "4j", 0, 0.1682, 0.5]], "relaxed_in": "r²SCAN", "starting_structure": "a calculated one from the Alexandria database"}, "values": {"filled_shells": {"Pd 4d": {"electrons_per_atom": 9.7, "centre_eV": -2.76, "lower_mark_eV": -3.1, "upper_mark_eV": -2.3}, "Ag 4d": {"electrons_per_atom": 9.9, "centre_eV": -5.12, "lower_mark_eV": -5.4, "upper_mark_eV": -4.8}}, "states_at_the_fermi_level_per_eV_per_atom": 0.72, "mean_states_per_eV_per_atom_in_ranges_from_the_fermi_level": {"−1.5 to 0 eV": 0.33, "−0.3 to 0 eV": 0.52, "0 to 0.3 eV": 0.76, "0 to 1.5 eV": 0.62}, "shares_at_the_fermi_level_percent": {"Ca 3d": 55, "Ag 4d": 2, "Pd 4d": 1, "the rest": 42}, "states_at_the_fermi_level_per_eV_per_atom_of_its_element": {"Ca 3d": 0.8, "Pd 4d": 0.097, "Ag 4d": 0.029}}, "ground_state": {"method": "r²SCAN", "program": "our DFT code", "energy_above_hull_meV_per_atom": 32, "magnetic_order": "none"}, "notes_on_the_results": {"notes": ["Within 1.5 eV of the Fermi level the density of states, per eV and atom and averaged over about 0.1 eV, is highest (0.77) at +0.10 eV. Within 1.5 eV of the Fermi level it is lowest (0.23) at −1.00 eV.", "The rest of the states lies in shells that aren't named, such as most elements' outer s, or in no orbital, as between the atoms. At the Fermi level it is so large that the named shells are a poor description. Most metals' empty p shells aren't projected on, so their neighbours' counts and shares take in part of that weight."]}, "run_times": {"this_property": ["Our DFT code, r²SCAN single point with density of states, 2 runs (12 atoms, 245 k-points, 1,764-point k-mesh for the density of states): 31 to 52 s each on 16 vCPUs (AMD EPYC).", "Of these, the runs added for the analysis of the shells (methods run: r²SCAN) used 8.3 vCPU-minutes.", "Of these, the runs added for the analysis of the Fermi level (methods run: r²SCAN) used 14 vCPU-minutes.", "A calculation may also rest on runs that weren't added for it."]}}